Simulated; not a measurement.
{"formula": "Be4B", "space_group": "P4/nmm", "property": "relaxed structure and ground state", "method": {"name": "BLYP", "program": "dft", "in_general": "The crystal is relaxed with density functional theory in a plane-wave PAW code, using BLYP, a GGA functional, with spin. DFT starts from a learned potential's guess (PET-MAD or PET-OMat) where that lies near the starting structure, and from the starting structure too where the guess goes far. A few collinear magnetic orders are tried wherever a moment survives, and the relaxation keeps the starting symmetry unless such an order lowers it. All this is at 0 K, for perfectly ordered crystals, without zero-point energy, spin–orbit coupling, a Hubbard U or long-range dispersion forces."}, "structure": {"origin_choice": 2, "cell": {"a": 3.36, "c": 7.002}, "sites": [["Be", "2a", 0.75, 0.25, 0], ["Be", "2c", 0.25, 0.25, 0.4798], ["Be", "4f", 0.75, 0.25, 0.305], ["B", "2c", 0.25, 0.25, 0.1704]], "relaxed_in": "BLYP", "starting_structure": "a measured one from the Crystallography Open Database", "before_relaxation": {"space_group": "P4/nmm", "origin_choice": 2, "cell": {"a": 3.369, "c": 7.05}, "sites": [["Be", "2a", 0.75, 0.25, 0], ["Be", "2c", 0.25, 0.25, 0.481], ["Be", "4f", 0.75, 0.25, 0.304], ["B", "2c", 0.25, 0.25, 0.169]]}}, "values": {"volume_Å3_per_atom": 7.9, "density_g_per_cm3": 1.97, "formation_energy_eV_per_atom": -0.066, "band_gap_eV": 0.0, "magnetic_order": "none"}, "measured": ["Measured at an unlisted temperature: a = 3.369 Å and c = 7.050 Å (Becher and Schäfer, Zeitschrift für anorganische und allgemeine Chemie, 1962; COD 1511458). The relaxed volume is 1.2% smaller. In the measured cell, the relaxed fractional coordinates put every atom within 0.01 Å of its measured place."], "notes_on_the_results": {"notes": ["Relaxed Be₄B: space group P4/nmm, 10 atoms in the primitive cell, 7.90 Å³ per atom, 1.97 g/cm³", "Neighbours: Be1 has 4 B at 2.06 Å and 6 Be (2 at 2.14 and 4 at 2.38 Å) [BeB₄ tetrahedron]. Be2 has 12 Be (4 at 2.08, 4 at 2.26 and 4 at 2.39 Å) and 1 B at 2.17 Å. Be3 has 2 B at 1.93 Å and 9 Be at 2.08 to 2.38 Å. B has 9 Be (4 at 1.93, 4 at 2.06 and 1 at 2.17 Å).", "Formation energy: −0.066 eV per atom, from hcp Be (space group P6_3/mmc) and α-rhombohedral B (space group R-3m).", "Magnetism: no moments survive from a start with parallel spins.", "Band gap (BLYP): none, so it is a metal. The density of states at the Fermi level, averaged over about 0.1 eV, is 0.09 per eV per atom."]}, "run_times": {"this_calculation": ["BLYP single point, 4 runs (10 atoms): from 4 s (384 k-points, light settings) to 8 s (1,152 k-points) on 4 vCPUs (Intel Xeon), summing to 25 s.", "BLYP relaxation (10 atoms, 486 k-points, 6 steps): 9 s on 4 vCPUs (Intel Xeon).", "BLYP relaxation (10 atoms, 1,152 k-points, 6 steps): 4 s on 16 vCPUs (AMD EPYC).", "BLYP single point with band energies (10 atoms, 512 k-points, bands at 256 k-points): 8 s on 4 vCPUs (Intel Xeon).", "Together these used 3.9 vCPU-minutes."]}}